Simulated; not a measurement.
{"formula": "W2TeS3", "space_group": "P-6m2", "property": "orbital make-up of the electronic states", "method": {"name": "r²SCAN+rVV10, with Löwdin's projections of the states", "program": "our DFT code", "known_error": "In our tests on 61 crystals, our DFT code and VASP agreed within 0.05 eV on a centre and 1 point on a share nine times in ten, but another choice of orbitals often changes a share by 10 to 60% of itself, and typically moves a centre by 0.1 eV, or by 0.3 for an early metal's d and 0.7 for a metal's p."}, "notes": ["Our DFT code projects the states on free atoms' orbitals, made orthogonal by Löwdin's method, and our own script averages over energy, so counts and shares are approximate.", "A shell's centre is the mean energy of the middle 80% of its filled states, over all its element's atoms, and its marks are the means around their 10% and 90% points. Its count includes its share of the bonds, so a formally empty shell has one too.", "Energies are from the valence-band top, and states are counted down to −17 eV. A shell may have gaps between its marks, so its centre is a mean and needn't be a level. Weight in a distant band can pull a mark far out, and the centre too.", "The shares of the highest filled and the lowest empty state are means over any states that are degenerate with them. Those within 0.3 eV can differ, since a flatter band nearby can outweigh that state.", "The rest of the states lies in shells that aren't named, such as most elements' outer s, or in no orbital, as between the atoms. Most metals' empty p shells aren't projected on, so their neighbours' counts and shares take in part of that weight.", "These states are calculated without spin–orbit coupling, which would split Te 5p and W 5d, and could mix or swap the make-up of the band edges."], "caution": "The crystal's structure or ground state is in some doubt; see the notes after the results.", "values": {"filled_shells": {"W 5d": {"electrons_per_atom": 5.0, "centre_eV": -4.26, "lower_mark_eV": null, "upper_mark_eV": -1.5}, "Te 5s": {"electrons_per_atom": 1.8, "centre_eV": -11.71, "lower_mark_eV": -13.8, "upper_mark_eV": -5.5}, "Te 5p": {"electrons_per_atom": 4.0, "centre_eV": -3.81, "lower_mark_eV": -7.2, "upper_mark_eV": -0.9}, "S 3p": {"electrons_per_atom": 4.3, "centre_eV": -5.08, "lower_mark_eV": -7.5, "upper_mark_eV": -2.9}}, "shares_within_0.3_eV_of_the_valence_band_top_percent": {"Te 5p": 77, "W 5d": 18, "the rest": 4}, "shares_within_0.3_eV_of_the_conduction_band_bottom_percent": {"W 5d": 83, "S 3p": 7, "the rest": 10}, "shares_of_the_highest_filled_state_percent": {"Te 5p": 94, "W 5d": 3, "the rest": 3}, "shares_of_the_lowest_empty_state_percent": {"W 5d": 83, "S 3p": 6, "the rest": 11}}, "structure": {"cell": {"a": 3.251, "c": 25.922}, "sites": [["W", "1a", 0, 0, 0], ["W", "1b", 0, 0, 0.5], ["W", "2h", "1/3", "2/3", 0.2385], ["Te", "2h", "1/3", "2/3", 0.4259], ["S", "2g", 0, 0, 0.1793], ["S", "2g", 0, 0, 0.2978], ["S", "2h", "1/3", "2/3", 0.0593]], "relaxed_in": "r²SCAN+rVV10", "starting_structure": "a calculated one from the Alexandria database"}, "ground_state": {"method": "r²SCAN+rVV10", "program": "our DFT code", "energy_above_hull_meV_per_atom": 74, "magnetic_order": "none"}, "notes_on_the_results": {"notes": ["Part of W 5d lies far down, among the s bands, which pull its lower mark down to −9.6 eV, so that isn't given as a value.", "The remaining notes are on the crystal's structure and ground state.", "Learned potentials relaxed some other structures of this formula and put them higher, and DFT didn't calculate them, so one may still be lower.", "In r²SCAN+rVV10, a gap as narrow as this crystal's is often half the real one, or less.", "Spin–orbit coupling takes the ground state's density of states at the Fermi level from 0.00 to 0.02 per eV per atom."]}, "run_times": {"this_property": ["Our DFT code, r²SCAN+rVV10 single point with density of states (12 atoms, 507 k-points, 1,200-point k-mesh for the density of states): 29 s on 16 vCPUs (AMD EPYC)."]}}